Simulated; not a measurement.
{"formula": "GaAl3P4", "space_group": "P-43m", "property": "a dopant's or impurity's charge states, levels and formation energy", "of": {"defect": "Pd on Ga's site"}, "series": ["Guests on Ga's site in GaAl3P4 (P-43m)", "Pd on Ga's site in different crystals"], "results": {"r²SCAN": {"method": {"name": "r²SCAN supercell at one k-point, searched from several starting structures in PBEsol, corrected for its size, and set against HSE06's band edges, with the energies of the states that are stable or nearly so from a larger supercell of 96 atoms", "program": "VASP 6.6.1 for the supercells and the alignment of the band edges, and our DFT code for the host's permittivities, gap in HSE06 and competing phases, with our own scripts for the search, the relaxations and the size correction", "known_error": "As it's run here, against 33 measured levels of 4d and 5d metals on a site (21 in Si or Ge), this method was 0.18 eV off on average, or 14% of the gap (35% at worst), and mostly too high, where guessing mid-gap is 26% off. Any that it didn't find in the gap (5) count as at its edge. That passed our mark. The tests of the method as it's run here weren't blind: the calculation, and our rules for which values count, were refined after results on those cases had been seen, though nothing was fitted to them. Formation energies were checked only for 8 interstitial 3d metals in Si, and were 0.43 eV (16%) from measured ones on average, and mostly too low.", "formation_energies": "They are VASP's, all shifted by under 0.01 eV, which is our DFT code's difference from it on single points at a charge of −1, each with its own elements. That is because VASP's PAW files here are lighter."}, "values": {"host_band_gap_in_HSE06_eV": 2.31, "stable_charges": [2, 1, 0, -1, -2], "transition_levels": [{"charges": "+2/+1", "above_valence_band_eV": 0.09, "below_conduction_band_eV": 2.22}, {"charges": "+1/0", "above_valence_band_eV": 0.5, "below_conduction_band_eV": 1.81}, {"charges": "0/-1", "above_valence_band_eV": 1.15, "below_conduction_band_eV": 1.16}, {"charges": "-1/-2", "above_valence_band_eV": 1.92, "below_conduction_band_eV": 0.39}], "formation_energy_with_fermi_level_at_valence_band_top_eV": {"+2": 1.89, "+1": 1.97, "0": 2.47, "-1": 3.62, "-2": 5.54, "-3": 7.99}, "formation_energy_with_fermi_level_in_mid_gap_eV": 2.46, "growth_for_these_energies": {"favours_the_defect": "most", "chemical_potentials_from_elements_at_0_K_eV": {"Pd": -0.74, "Ga": -0.68}, "in_equilibrium_with": ["solid PdP₂ from the Materials Project", "solid GaP from the Materials Project", "solid AlP from the Materials Project", "solid PdAl from the Materials Project"]}, "unpaired_electrons": {"+2": 1, "+1": null, "0": null, "-1": null, "-2": 1}, "capture_of_a_carrier": {"charge_before": 0, "captures": "electron", "zero_phonon_line_eV": 1.16, "relaxation_energy_eV": 0.18, "mean_phonon_energy_meV": 38, "huang_rhys_factor": 4.8, "classical_barrier_to_nonradiative_capture_eV": 1.32, "emission_peak_if_radiative_eV": 0.98, "emission_width_at_300_K_eV": 0.25}}, "bader_charges": {"method": "Bader's partition of r²SCAN's density in our DFT code, on VASP's structures and spins, in units of e. They are usually much smaller than formal charges.", "by_the_cell's_charge": {"+2": {"guest": 0.03, "atom_that_it_replaces": 0.93, "nearest_neighbours": [{"element": "P", "count": 4, "mean_charge": -1.42, "in_the_perfect_crystal": -1.89}]}, "+1": {"guest": 0.02, "atom_that_it_replaces": 0.93, "nearest_neighbours": [{"element": "P", "count": 4, "mean_charge": -1.54, "in_the_perfect_crystal": -1.89}]}, "0": {"guest": 0.05, "atom_that_it_replaces": 0.93, "nearest_neighbours": [{"element": "P", "count": 4, "mean_charge": -1.68, "in_the_perfect_crystal": -1.89}]}, "−1": {"guest": -0.01, "atom_that_it_replaces": 0.93, "nearest_neighbours": [{"element": "P", "count": 4, "mean_charge": -1.81, "in_the_perfect_crystal": -1.89}]}, "−2": {"guest": -0.11, "atom_that_it_replaces": 0.93, "nearest_neighbours": [{"element": "P", "count": 4, "mean_charge": -1.92, "in_the_perfect_crystal": -1.89}]}}}, "second_code": {"method": "Our DFT code repeated the stable states in r²SCAN as single points on VASP's structures and spins, with its own PAW files and its own energies of the elements. It then searched each for a lower electronic state, with the spin free and the atoms held. The structures, the band edges, any change in a larger supercell and any hydrogen-like estimate are taken from the first calculation, so those aren't checked.", "levels_above_valence_band": {"(+2/+1)": {"VASP_eV": 0.09, "dft_eV": 0.09, "difference_as_percent_of_the_gap": 0.2}, "(+1/0)": {"VASP_eV": 0.5, "dft_eV": 0.5, "difference_as_percent_of_the_gap": 0.2}, "(0/−1)": {"VASP_eV": 1.15, "dft_eV": 1.14, "difference_as_percent_of_the_gap": -0.5}, "(−1/−2)": {"VASP_eV": 1.92, "dft_eV": 1.91, "difference_as_percent_of_the_gap": -0.5}}, "formation_energy_from_the_elements_in_mid_gap": {"VASP_eV": 2.4, "dft_eV": 2.4, "difference_as_percent": 0.2}, "search_by_charge": {"+2": "It found no state more than 0.05 eV lower.", "+1": "It found no state more than 0.05 eV lower.", "0": "It found no state more than 0.05 eV lower.", "−1": "It found no state more than 0.05 eV lower.", "−2": "It found no state more than 0.05 eV lower."}}, "g0w0": {"method": "Our DFT code ran G₀W₀ from r²SCAN, without spin–orbit coupling, on the host's own cell, with a k-mesh of 3×3×3, and on the defect's closed shells, with the supercell's 48 sites and one k-point. A closed shell's quasiparticle gives the level with the atoms held, and our own code corrects that for the cell's size, taking its charge as a point. VASP's energy of the relaxation that follows is added where an electron leaves, and subtracted where one arrives. A level that takes several electrons at once is the mean of its steps. These levels weren't converged in the cell's size or checked against measurements, and a d or f level can depend strongly on the functional from which G₀W₀ starts.", "host's_gap_eV": 2.62, "levels": {"(+2/+1)": {"r²SCAN's_level_as_percent_of_HSE06's_gap": 4, "doubt": "Our DFT code warned of this quasiparticle, or it mixes several of r²SCAN's orbitals.", "G₀W₀'s_level_above_its_valence_band_eV": 0.23, "as_percent_of_its_gap": 9, "steps": [{"from_charge": 1, "to_charge": 2, "G₀W₀'s_level_with_the_atoms_held_eV": -0.12, "r²SCAN's_relaxation_energy_eV": 0.16, "change_in_a_larger_supercell_eV": 0.2}]}}}}, "HSE06": {"method": {"name": "HSE06 supercell at one k-point, with the atoms relaxed from where r²SCAN left them after a search in PBEsol, and corrected for its size, with r²SCAN's changes of energy in a larger supercell of 96 atoms", "program": "Our DFT code, after the semilocal runs in VASP 6.6.1, with our own scripts for the search, the relaxations and the size correction", "known_error": "As it's run here, against 33 measured levels of 4d and 5d metals on a site (21 in Si or Ge), this method was 0.12 eV off on average, or 10% of the gap (32% at worst), and mostly too high, where guessing mid-gap is 26% off. Any that it didn't find in the gap (6) count as at its edge. That passed our mark. The tests of the method as it's run here weren't blind: the calculation, and our rules for which values count, were refined after results on those cases had been seen, though nothing was fitted to them."}, "values": {"host_band_gap_eV": 2.31, "stable_charges": [1, 0, -1, -2], "transition_levels": [{"charges": "+1/0", "above_valence_band_eV": 0.39, "below_conduction_band_eV": 1.91}, {"charges": "0/-1", "above_valence_band_eV": 1.03, "below_conduction_band_eV": 1.28}, {"charges": "-1/-2", "above_valence_band_eV": 1.83, "below_conduction_band_eV": 0.48}], "capture_of_a_carrier": {"charge_before": 0, "captures": "electron", "zero_phonon_line_eV": 1.28, "relaxation_energy_eV": 0.19, "mean_phonon_energy_meV": 37, "huang_rhys_factor": 5.3, "classical_barrier_to_nonradiative_capture_eV": 1.5, "emission_peak_if_radiative_eV": 1.08, "emission_width_at_300_K_eV": 0.26}}}, "DD-RSH-CAM": {"method": {"name": "DD-RSH-CAM supercell at one k-point, with the atoms relaxed from where r²SCAN left them after a search in PBEsol, and from its own state with a further hole, and corrected for its size, with r²SCAN's changes of energy in a larger supercell of 96 atoms", "program": "Our DFT code, after the semilocal runs in VASP 6.6.1, with our own scripts for the search, the relaxations and the size correction", "known_error": "As it's run here, against 31 measured levels of 4d and 5d metals on a site (21 in Si or Ge), this method was 0.17 eV off on average, or 13% of the gap (32% at worst), and mostly too high, where guessing mid-gap is 25% off. Any that it didn't find in the gap (6) count as at its edge. That passed our mark. It gave no value for 2 more. The tests of the method as it's run here weren't blind: the calculation, and our rules for which values count, were refined after results on those cases had been seen, though nothing was fitted to them."}, "values": {"host_band_gap_eV": 2.46, "stable_charges": [1, 0, -1, -2], "transition_levels": [{"charges": "+1/0", "above_valence_band_eV": 0.45, "below_conduction_band_eV": 2.01}, {"charges": "0/-1", "above_valence_band_eV": 1.11, "below_conduction_band_eV": 1.35}, {"charges": "-1/-2", "above_valence_band_eV": 1.95, "below_conduction_band_eV": 0.51}], "capture_of_a_carrier": {"charge_before": 0, "captures": "electron", "zero_phonon_line_eV": 1.35, "relaxation_energy_eV": 0.2, "mean_phonon_energy_meV": 36, "huang_rhys_factor": 5.5, "classical_barrier_to_nonradiative_capture_eV": 1.67, "emission_peak_if_radiative_eV": 1.15, "emission_width_at_300_K_eV": 0.26}}}}, "formation_energy_from_the_elements_in_mid_gap": {"about": "The guest comes from its element at 0 K, and any atom that it replaces returns to its own, so no compound limits their chemical potentials. The Fermi level is in the middle of HSE06's gap, and each method has its own lowest charge there. The elements have r²SCAN's structures and magnetic orders in each method, but for weak moments and moves worth under 0.05 eV, and any change that r²SCAN found in a larger supercell is added in each, unless the notes on HSE06 say otherwise. Unless it's noted otherwise, the r²SCAN and rev-vdW-DF2 values are VASP's, shifted by our DFT code's difference from it on single points in r²SCAN. The HSE06 value comes from the same code and supercells as its levels, with no dispersion forces. The rev-vdW-DF2 value comes from single points in VASP on r²SCAN's structures and spins, at each charge within 0.5 eV of the lowest in r²SCAN. HSE06's and rev-vdW-DF2's formation energies haven't been checked against measurements. HSE06's value rests on elemental Pd, and a hybrid is poorly suited to a metal with partly filled d bands.", "r²SCAN": {"program": "VASP, shifted towards our DFT code", "charge": -1, "energy_eV": 2.4}, "HSE06": {"program": "our DFT code", "charge": -1, "energy_eV": 2.21, "by_charge_with_fermi_level_at_valence_band_top_eV": {"+1": 1.94, "0": 2.34, "−1": 3.37, "−2": 5.2}}, "rev-vdW-DF2": {"program": "VASP, shifted towards our DFT code", "charge": -1, "energy_eV": 2.26}, "agreement": {"on_the_sign": "they agree", "spread_eV": 0.19, "spread_as_percent_of_the_mean_size": 8}}, "explaining_quantities": {"about": "These are for the first supercell, and the charges that came out stable, except those whose energy is only an estimate. Each functional relaxes from the last one's structure, and stops once it's predicted to gain under 8 meV more (16 in r²SCAN, after its first step), so distances may be a few hundredths of an Å off its own minimum, or still the last one's. One k-point can split bonds that should be equal, by as much as 6% for a soft centre in a narrow gap, and so a splitting of that size doesn't show a real distortion. A guest's move off its site may be false too. Orbitals are Kohn–Sham ones at the supercell's one k-point, which misses the band edges, and count from that functional's own valence-band top with no correction for the cell's charge, so they aren't transition levels. The nearest atoms needn't all be bonded.", "host_band_edges_on_r²SCAN's_structure_with_the_mean_potentials_aligned": {"r²SCAN": {"valence_band_top_eV": 0.0, "conduction_band_bottom_eV": 1.94}, "HSE06": {"valence_band_top_eV": -0.29, "conduction_band_bottom_eV": 2.02}}, "host_static_permittivity_in_r²SCAN_principal_values": [10.0, 10.0, 10.0], "r²SCAN": {"moments_and_shares": "within VASP's atomic spheres", "nearest_atoms_of_the_replaced_atom_Å": {"P": [2.37, 2.37, 2.37, 2.37]}, "by_charge": {"+2": {"nearest_atoms_Å": {"P": [2.35, 2.35, 2.35, 2.36]}, "guest_off_its_site_Å": 0.06, "largest_move_of_a_host_atom_Å": 0.09, "the_cell's_moment_μB": 1, "moment_on_the_guest_μB": 0.23, "highest_filled_orbital": {"eV": -0.28, "percent_on_the_guest": 32}, "lowest_empty_orbital": {"eV": 0.08, "percent_on_the_guest": 39}}, "+1": {"is_settled": false, "nearest_atoms_Å": {"P": [2.34, 2.34, 2.37, 2.37]}, "guest_off_its_site_Å": 0.19, "largest_move_of_a_host_atom_Å": 0.19, "the_cell's_moment_μB": 0, "highest_filled_orbital": {"eV": -0.03, "percent_on_the_guest": 38}, "lowest_empty_orbital": {"eV": 0.35, "percent_on_the_guest": 42}}, "0": {"is_settled": false, "nearest_atoms_Å": {"P": [2.39, 2.39, 2.39, 2.39]}, "guest_off_its_site_Å": 0.01, "largest_move_of_a_host_atom_Å": 0.02, "the_cell's_moment_μB": 3, "moment_on_the_guest_μB": 0.86, "highest_filled_orbital": {"eV": 0.16, "percent_on_the_guest": 41}, "lowest_empty_orbital": {"eV": 0.76, "percent_on_the_guest": 50}}, "-1": {"is_settled": false, "nearest_atoms_Å": {"P": [2.38, 2.38, 2.4, 2.4]}, "guest_off_its_site_Å": 0.12, "largest_move_of_a_host_atom_Å": 0.11, "the_cell's_moment_μB": 2, "moment_on_the_guest_μB": 0.66, "highest_filled_orbital": {"eV": 0.69, "percent_on_the_guest": 52}, "lowest_empty_orbital": {"eV": 1.18, "percent_on_the_guest": 55}}, "-2": {"nearest_atoms_Å": {"P": [2.37, 2.38, 2.39, 2.39]}, "guest_off_its_site_Å": 0.02, "largest_move_of_a_host_atom_Å": 0.08, "the_cell's_moment_μB": 1, "moment_on_the_guest_μB": 0.37, "highest_filled_orbital": {"eV": 1.14, "percent_on_the_guest": 58}, "lowest_empty_orbital": {"eV": 1.52, "percent_on_the_guest": 59}}}}, "HSE06": {"moments_and_shares": "Hirshfeld's and Voronoi's, in our DFT code", "nearest_atoms_of_the_replaced_atom_Å": {"P": [2.37, 2.37, 2.37, 2.37]}, "by_charge": {"+1": {"nearest_atoms_Å": {"P": [2.33, 2.33, 2.36, 2.36]}, "guest_off_its_site_Å": 0.2, "largest_move_of_a_host_atom_Å": 0.21, "the_cell's_moment_μB": 0, "highest_filled_orbital": {"eV": -0.18, "percent_on_the_guest": 16}, "lowest_empty_orbital": {"eV": 0.79, "percent_on_the_guest": 24}}, "0": {"no_atom_moved_in_this_functional": true, "nearest_atoms_Å": {"P": [2.39, 2.39, 2.39, 2.39]}, "guest_off_its_site_Å": 0.01, "largest_move_of_a_host_atom_Å": 0.02, "the_cell's_moment_μB": 3, "moment_on_the_guest_μB": 0.96, "highest_filled_orbital": {"eV": 0.05, "percent_on_the_guest": 21}, "lowest_empty_orbital": {"eV": 1.21, "percent_on_the_guest": 30}}, "-1": {"nearest_atoms_Å": {"P": [2.37, 2.37, 2.39, 2.39]}, "guest_off_its_site_Å": 0.14, "largest_move_of_a_host_atom_Å": 0.12, "the_cell's_moment_μB": 2, "moment_on_the_guest_μB": 0.75, "highest_filled_orbital": {"eV": 0.54, "percent_on_the_guest": 26}, "lowest_empty_orbital": {"eV": 1.66, "percent_on_the_guest": 34}}, "-2": {"no_atom_moved_in_this_functional": true, "nearest_atoms_Å": {"P": [2.37, 2.38, 2.39, 2.39]}, "guest_off_its_site_Å": 0.02, "largest_move_of_a_host_atom_Å": 0.08, "the_cell's_moment_μB": 1, "moment_on_the_guest_μB": 0.44, "highest_filled_orbital": {"eV": 1.01, "percent_on_the_guest": 32}, "lowest_empty_orbital": {"eV": 2.09, "percent_on_the_guest": 37}}}}, "DD-RSH-CAM": {"moments_and_shares": "Hirshfeld's and Voronoi's, in our DFT code", "nearest_atoms_of_the_replaced_atom_Å": {"P": [2.38, 2.38, 2.38, 2.38]}, "by_charge": {"+1": {"nearest_atoms_Å": {"P": [2.33, 2.33, 2.36, 2.36]}, "guest_off_its_site_Å": 0.2, "largest_move_of_a_host_atom_Å": 0.22, "the_cell's_moment_μB": 0, "highest_filled_orbital": {"eV": -0.19, "percent_on_the_guest": 14}, "lowest_empty_orbital": {"eV": 1.01, "percent_on_the_guest": 23}}, "0": {"nearest_atoms_Å": {"P": [2.38, 2.38, 2.38, 2.38]}, "guest_off_its_site_Å": 0.01, "largest_move_of_a_host_atom_Å": 0.01, "the_cell's_moment_μB": 3, "moment_on_the_guest_μB": 0.99, "highest_filled_orbital": {"eV": -0.02, "percent_on_the_guest": 16}, "lowest_empty_orbital": {"eV": 1.45, "percent_on_the_guest": 29}}, "-1": {"nearest_atoms_Å": {"P": [2.38, 2.38, 2.4, 2.4]}, "guest_off_its_site_Å": 0.15, "largest_move_of_a_host_atom_Å": 0.12, "the_cell's_moment_μB": 2, "moment_on_the_guest_μB": 0.82, "highest_filled_orbital": {"eV": 0.47, "percent_on_the_guest": 22}, "lowest_empty_orbital": {"eV": 1.97, "percent_on_the_guest": 35}}, "-2": {"nearest_atoms_Å": {"P": [2.38, 2.38, 2.39, 2.4]}, "guest_off_its_site_Å": 0.02, "largest_move_of_a_host_atom_Å": 0.08, "the_cell's_moment_μB": 1, "moment_on_the_guest_μB": 0.51, "highest_filled_orbital": {"eV": 0.93, "percent_on_the_guest": 28}, "lowest_empty_orbital": {"eV": 2.47, "percent_on_the_guest": 39}}}}}, "structure": {"host": {"relaxed_in": "r²SCAN", "relaxed_by": "our DFT code", "cell": {"a": 5.473}, "sites": [["Ga", "1a", 0, 0, 0], ["Al", "3c", 0, 0.5, 0.5], ["P", "4e", 0.2502, 0.2502, 0.2502]], "starting_structure": "an ordered model of a disordered alloy, made by putting other elements into a structure from the Materials Project or the Crystallography Open Database and relaxing it with the learned potential PET-OMat"}, "defect_in_r²SCAN": {"supercell_vectors_Å": [[-5.473, -5.473, 5.473], [-5.473, 5.473, 5.473], [-5.473, 0.0, -10.945]], "the_16_nearest_atoms_from_the_guest_by_charge_Å": {"+2": [["P", 1.37, 1.38, 1.31], ["P", -1.37, 1.39, -1.31], ["P", 1.44, -1.25, -1.38], ["P", -1.44, -1.25, 1.39], ["Al", -0.05, -2.64, -2.72], ["Al", 0.06, -2.64, 2.72], ["Al", -2.77, -2.67, -0.04], ["Al", 2.78, -2.67, 0.04], ["Al", -2.77, 0.01, -2.74], ["Al", 0.03, 2.78, -2.73], ["Al", 2.78, 0.01, 2.74], ["Al", -0.03, 2.79, 2.73], ["Al", -2.77, 2.81, 0.06], ["Al", -2.79, 0.11, 2.79], ["Al", 2.77, 2.81, -0.06], ["Al", 2.8, 0.11, -2.79]], "+1, not settled": [["P", 1.51, -1.09, -1.41], ["P", -1.52, -1.07, 1.41], ["P", 1.36, 1.48, 1.26], ["P", -1.39, 1.47, -1.24], ["Al", 0.01, -2.46, 2.69], ["Al", -0.03, -2.47, -2.69], ["Al", 2.79, -2.52, 0.01], ["Al", -2.8, -2.52, 0.0], ["Al", 2.76, 0.15, 2.72], ["Al", -2.77, 0.15, -2.71], ["Al", 0.0, 2.87, -2.67], ["Al", -0.02, 2.87, 2.69], ["Al", 2.83, 0.23, -2.81], ["Al", -2.84, 0.23, 2.82], ["Al", 2.75, 2.92, -0.05], ["Al", -2.77, 2.92, 0.06]], "0, not settled": [["P", 1.38, 1.38, 1.37], ["P", -1.37, 1.38, -1.38], ["P", 1.38, -1.38, -1.38], ["P", -1.38, -1.38, 1.38], ["Al", -2.73, 0.01, 2.73], ["Al", -2.73, -2.74, -0.01], ["Al", 0.01, -2.74, 2.73], ["Al", 0.0, 2.74, 2.73], ["Al", 2.74, -2.74, 0.0], ["Al", -2.73, 2.74, 0.0], ["Al", 0.0, -2.74, -2.74], ["Al", 2.74, 0.0, 2.73], ["Al", -2.73, 0.0, -2.74], ["Al", 0.01, 2.74, -2.74], ["Al", 2.74, 0.01, -2.74], ["Al", 2.74, 2.74, -0.01]], "-1, not settled": [["P", 1.46, -1.22, -1.42], ["P", -1.46, -1.22, 1.43], ["P", 1.36, 1.46, 1.33], ["P", -1.37, 1.46, -1.32], ["Al", 0.02, -2.57, -2.71], ["Al", -0.02, -2.57, 2.71], ["Al", 2.75, -2.6, -0.03], ["Al", -2.75, -2.59, 0.04], ["Al", -2.73, 0.14, -2.7], ["Al", 2.73, 0.14, 2.71], ["Al", -0.02, 2.82, -2.69], ["Al", 0.01, 2.82, 2.7], ["Al", 2.78, 0.12, -2.76], ["Al", -2.78, 0.12, 2.77], ["Al", 2.73, 2.84, 0.0], ["Al", -2.73, 2.84, 0.01]], "-2": [["P", -1.4, -1.3, 1.41], ["P", 1.4, -1.3, -1.41], ["P", -1.39, 1.33, -1.41], ["P", 1.4, 1.33, 1.41], ["Al", 2.71, -2.67, -0.04], ["Al", -2.71, -2.67, 0.04], ["Al", -2.7, 2.69, -0.04], ["Al", 2.7, 2.69, 0.04], ["Al", -0.05, -2.68, 2.72], ["Al", 0.05, -2.68, -2.72], ["Al", -0.03, 2.7, -2.71], ["Al", 0.03, 2.7, 2.71], ["Al", -2.75, 0.05, -2.76], ["Al", 2.75, 0.05, 2.76], ["Al", -2.77, -0.02, 2.75], ["Al", 2.77, -0.02, -2.75]]}}}, "notes": {"on all the methods": ["Charges from +3 to −3 were calculated, in a supercell of 48 atoms whose images lie 9.5 Å apart. There, at one mean-value k-point, away from Γ, VASP relaxed 47 defect structures with PBEsol, and then, with r²SCAN, the best at each charge that the defect held. A relaxation stops, often at its first step in the second functional, once it is predicted to gain under 4 meV more in the first or 8 meV in the second (16 after its first step), and that gain is counted. One that runs out of steps may have up to 50 meV left. The size correction (after Kumagai and Oba) uses a static permittivity of 10.0. Of the structures in PBEsol, 24 began from random distortions, at charges of +2, +1, 0, −1, −2 and −3. Where PBEsol left other forms near the best there, the lowest few were relaxed in r²SCAN too. That stage found no clearly lower state that is counted. Since the first supercell's size can decide between close structures, one more of them, at a charge of +1, was relaxed in r²SCAN in a larger one too. No clearly lower state came of that.", "Only the nearest neighbours are listed, so longer bonds may be left out.", "Every value leaves out spin–orbit coupling, which in r²SCAN narrows the host's gap by 0.02 eV (1%).", "The host was relaxed with its symmetry kept. On a coarser k-mesh that both codes took, VASP's gap with the supercell's PAW files differs from our DFT code's in HSE06 by +0.003 eV (+0.1%), and in DD-RSH-CAM by +0.009 eV (+0.4%).", "DD-RSH-CAM's share of exact exchange comes from the electronic permittivity in r²SCAN, and wasn't made self-consistent. Fitted to the screening in the random-phase approximation on r²SCAN's bands, its inverse range is 1.24 Å⁻¹.", "The search can still miss a lower structure. In 91 settled defects of a random sample, twelve further random starting structures at each charge that they held lowered the least energy at some Fermi level by over 0.1 eV in 11, in r²SCAN's first supercell. The median of those falls was 0.4 eV (17% of the gap), and the largest 1.9 eV. Counting unstable charges too, 27 of 424 states fell by over 0.1 eV. This record's values include no such further random structures.", "To scale any error here, 0.1 eV is 4.3% of this crystal's gap in HSE06. The tests and other runs of ours that the methods' notes cite mostly used earlier builds of the programs."], "on r²SCAN": ["Aligned by the mean electrostatic potential, HSE06's valence-band top lies 0.29 eV below r²SCAN's, and its conduction-band bottom 0.08 eV above r²SCAN's, whose gap is 1.94 eV with the supercell's settings. Unless it is said below, a deep level stays put while those edges move, so its depth changes by that edge's shift.", "With r²SCAN, VASP also relaxed the states that are stable or nearly so in a larger supercell, of 96 atoms whose images lie 13.4 Å apart, and corrected them likewise. That changed their energies by −0.41 eV at +2, −0.21 eV at +1, −0.09 eV at 0, −0.10 eV at −1, −0.04 eV at −2 and −0.08 eV at −3. The results include those changes, while the structures and the relaxation that follows a capture are the first cell's. Any other charge takes the change of the nearest one that was repeated. Counting from the valence-band top, the first cell alone gave (+1/0) at 0.37 eV; (0/−1) at 1.15 eV; (−1/−2) at 1.86 eV. A still larger cell might move (+2/+1) and (+1/0) by up to as much again, either way.", "At a charge of −1, with two unpaired electrons and 54% of the atoms' spin on one Pd, it has 4 P at 2.38 to 2.40 Å, where Ga had 4 P at 2.37 Å. At a charge of −2, with one unpaired electron and 60% of the atoms' spin on one Pd, it has 4 P at 2.38 Å, where Ga had 4 P at 2.37 Å. At a charge of 0, with three unpaired electrons and 48% of the atoms' spin on one Pd, it has 4 P at 2.39 Å, where Ga had 4 P at 2.37 Å. At a charge of +1, it has 4 P at 2.34 to 2.37 Å, where Ga had 4 P at 2.37 Å. At a charge of +2, with one unpaired electron and 56% of the atoms' spin on one Pd and one P, it has 4 P at 2.35 Å, where Ga had 4 P at 2.37 Å.", "These energies put the crystal 3 meV per atom above its competing phases of other formulas, which is within the functional's error, so it is taken as level with them, which narrows the chemical potentials' range or fixes them.", "At a charge of 0 the defect can capture an electron from the conduction-band bottom, which frees 1.16 eV. The atoms then move, by 1.9 amu^½ Å in mass-weighted distance, and give 0.18 eV to phonons, so the emission peaks at 0.98 eV. Of that relaxation, 0.04 eV is the correction for the cell's size, mostly for the ions' polarisation beyond it. The motion and its forces are only those within the cell. By the forces that set off that motion, the phonons' mean energy is 38 meV, and so the Huang–Rhys factor is 4.8. That makes the band 0.19 eV wide at half its height in the cold, and 0.25 eV at 300 K. The two states' parabolas cross 1.3 eV up, which is the classical barrier to capture without light. Any error in HSE06's gap passes into these energies. Stiff modes rule the phonons' mean energy, so the Huang–Rhys factor is a lower bound. This isn't the light of a transition within Pd's own d or f shells, which wasn't calculated. In our tests of an earlier version of this method in GaN, emission peaks were 0.15 to 0.9 eV too low, or 4 to 26% of its gap.", "Where Pd has a partly filled d or f shell, its levels are less sure, since r²SCAN misplaces such a shell. The spin isn't settled, since in the first supercell, with two unpaired electrons the charge of +1 lies only about 0.02 eV higher than with none; and with one unpaired electron the charge of 0 lies only about 0.06 eV higher than with three; and with no unpaired electrons the charge of −1 lies only about 0.07 eV higher than with two. That near the valence-band top, and at so high a charge, (+2/+1) may not lie in the gap at all, given the error of the correction for the cell's size.", "At a charge of +3, where it isn't stable, the last carriers may be the band's own, which only so small a cell holds near the defect. The size correction reaches 1.6 eV in the first supercell, so the energy at a charge of −3 is less sure. The level (+2/+1) lies inside r²SCAN's own valence band, and would leave the gap if it moved with that edge to HSE06's.", "The chemical potentials rest on energies at 0 K in r²SCAN, by our DFT code, of the elements, the host and any competing phases, each relaxed within its symmetry and searched for lower magnetic states in small cells. Those phases were picked from lists of known and predicted crystals by earlier calculations and learned potentials' estimates, so one may have been missed. Unmeasured cells that seem to be only the host with a little of the guest weren't counted."], "on HSE06": ["Our DFT code then relaxed the perfect cell and ten of the defect's structures in HSE06, on the same lattice. The perfect cell's atoms hardly moved. The valence-band top and the gap of 2.31 eV are HSE06's by our DFT code for the crystal's own cell, whose atoms were relaxed likewise, but on a k-mesh and with its symmetry kept. That hardly changed the gap.", "At each structure's end our DFT code searched for a lower electronic state, with the net spin free. The atoms were held in that search, so it can miss a state that is lower only once they have moved. For the states that count it found none more than 0.03 eV lower.", "With r²SCAN, VASP also relaxed the states that are stable or nearly so in a larger supercell, of 96 atoms whose images lie 13.4 Å apart, and corrected them likewise. That changed their energies by −0.41 eV at +2, −0.21 eV at +1, −0.09 eV at 0, −0.10 eV at −1, −0.04 eV at −2 and −0.08 eV at −3. HSE06 wasn't run in that cell, and its energies at those charges are given the same changes. A still larger cell might move a level by up to as much again, either way. Any other charge takes the change of the nearest one that was repeated.", "As the Fermi level rises through the gap, the defect's charge goes from +1 to 0, then −1, then −2. (+1/0) lies 0.39 eV above the valence-band top and 1.91 eV below the conduction-band bottom. (0/−1) lies 1.03 eV above the valence-band top and 1.28 eV below the conduction-band bottom. (−1/−2) lies 1.83 eV above the valence-band top and 0.48 eV below the conduction-band bottom.", "Counting from the valence-band top, the study from r²SCAN's energies, in the same gap, has (+2/+1) at 0.09 eV; (+1/0) at 0.50 eV; (0/−1) at 1.15 eV; (−1/−2) at 1.92 eV.", "At a charge of −1, with two unpaired electrons and 38% of the atoms' spin on one Pd, it has 4 P at 2.38 Å, where Ga had 4 P at 2.37 Å. At a charge of 0, with three unpaired electrons and 32% of the atoms' spin on one Pd, it has 4 P at 2.39 Å, where Ga had 4 P at 2.37 Å. At a charge of −2, with one unpaired electron and 44% of the atoms' spin on one Pd, it has 4 P at 2.38 Å, where Ga had 4 P at 2.37 Å. At a charge of +1, it has 4 P at 2.33 to 2.36 Å, where Ga had 4 P at 2.37 Å.", "The defect's own relaxation in HSE06 gained 0.01 eV at +3, 0.01 eV at +2, 0.01 eV at +1, 0.00 eV at 0, 0.00 eV at −1, 0.00 eV at −2 and 0.00 eV at −3.", "At a charge of 0 the defect can capture an electron from the conduction-band bottom, which frees 1.28 eV. The atoms then move, by 2.1 amu^½ Å in mass-weighted distance, and give 0.19 eV to phonons, so the emission peaks at 1.08 eV. Of that relaxation, 0.05 eV is the correction for the cell's size, mostly for the ions' polarisation beyond it. The motion and its forces are only those within the cell. By the forces that set off that motion, the phonons' mean energy is 37 meV, and so the Huang–Rhys factor is 5.3. That makes the band 0.20 eV wide at half its height in the cold, and 0.26 eV at 300 K. The two states' parabolas cross 1.5 eV up, which is the classical barrier to capture without light. Any error in HSE06's gap passes into these energies. Stiff modes rule the phonons' mean energy, so the Huang–Rhys factor is a lower bound. This isn't the light of a transition within Pd's own d or f shells, which wasn't calculated. This hybrid's light, as it's calculated here, wasn't checked against measurement.", "Where Pd has a partly filled d or f shell, its levels are less sure, since its starting structures and spins come from semilocal functionals, and a hybrid too can misplace such a shell.", "The search can miss holes that are trapped on separate anions, and the hybrid was given a further start for them only where its notes say so, on one choice of atoms. So a state with several holes may lie lower than any here, by some tenths of an eV or more, which would move or add levels on the valence band's side."], "on DD-RSH-CAM": ["Our DFT code then relaxed the perfect cell and eleven of the defect's structures in DD-RSH-CAM, on the same lattice. The perfect cell's atoms moved by up to 0.01 Å, which gained 0.01 eV, and the defect's structures were given the same moves beforehand. The valence-band top and the gap of 2.46 eV are DD-RSH-CAM's by our DFT code for the crystal's own cell, whose atoms were relaxed likewise, but on a k-mesh and with its symmetry kept. That widened the gap by 0.01 eV. DD-RSH-CAM's share of exact exchange falls from 100% at short range to 13% at long range, which is the inverse of the crystal's electronic permittivity, and is half way between at 0.4 Å.", "At each structure's end our DFT code searched for a lower electronic state, with the net spin free. The atoms were held in that search, so it can miss a state that is lower only once they have moved. For the states that count it found none more than 0.03 eV lower.", "At a charge of +1 the defect was also relaxed from this hybrid's state at a charge of 0, with a further hole put on another P nearby, which gave no clearly lower state with that hole trapped.", "With r²SCAN, VASP also relaxed the states that are stable or nearly so in a larger supercell, of 96 atoms whose images lie 13.4 Å apart, and corrected them likewise. That changed their energies by −0.41 eV at +2, −0.21 eV at +1, −0.09 eV at 0, −0.10 eV at −1, −0.04 eV at −2 and −0.08 eV at −3. DD-RSH-CAM wasn't run in that cell, and its energies at those charges are given the same changes. A still larger cell might move a level by up to as much again, either way. Any other charge takes the change of the nearest one that was repeated.", "As the Fermi level rises through the gap, the defect's charge goes from +1 to 0, then −1, then −2. (+1/0) lies 0.45 eV above the valence-band top and 2.01 eV below the conduction-band bottom. (0/−1) lies 1.11 eV above the valence-band top and 1.35 eV below the conduction-band bottom. (−1/−2) lies 1.95 eV above the valence-band top and 0.51 eV below the conduction-band bottom.", "Counting from the valence-band top, the study from r²SCAN's energies, in HSE06's gap of 2.3 eV, has (+2/+1) at 0.09 eV; (+1/0) at 0.50 eV; (0/−1) at 1.15 eV; (−1/−2) at 1.92 eV. That puts (+2/+1) 2.22 eV, (+1/0) 1.81 eV, (0/−1) 1.16 eV and (−1/−2) 0.39 eV below HSE06's conduction-band bottom.", "At a charge of −1, with two unpaired electrons and 41% of the atoms' spin on one Pd, it has 4 P at 2.39 Å, where Ga had 4 P at 2.38 Å. At a charge of 0, with three unpaired electrons and 33% of the atoms' spin on one Pd, it has 4 P at 2.38 Å, where Ga had 4 P at 2.38 Å. At a charge of −2, with one unpaired electron and 51% of the atoms' spin on one Pd, it has 4 P at 2.39 Å, where Ga had 4 P at 2.38 Å. At a charge of +1, it has 4 P at 2.33 to 2.36 Å, where Ga had 4 P at 2.38 Å.", "The defect's own relaxation in DD-RSH-CAM gained 0.01 eV at +3, 0.01 eV at +2, 0.02 eV at +1, 0.01 eV at 0, 0.01 eV at −1, 0.00 eV at −2 and 0.01 eV at −3.", "At a charge of 0 the defect can capture an electron from the conduction-band bottom, which frees 1.35 eV. The atoms then move, by 2.2 amu^½ Å in mass-weighted distance, and give 0.20 eV to phonons, so the emission peaks at 1.15 eV. Of that relaxation, 0.05 eV is the correction for the cell's size, mostly for the ions' polarisation beyond it. The motion and its forces are only those within the cell. By the forces that set off that motion, the phonons' mean energy is 36 meV, and so the Huang–Rhys factor is 5.5. That makes the band 0.20 eV wide at half its height in the cold, and 0.26 eV at 300 K. The two states' parabolas cross 1.7 eV up, which is the classical barrier to capture without light. Any error in DD-RSH-CAM's gap passes into these energies. Stiff modes rule the phonons' mean energy, so the Huang–Rhys factor is a lower bound. This isn't the light of a transition within Pd's own d or f shells, which wasn't calculated. This hybrid's light, as it's calculated here, wasn't checked against measurement.", "Where Pd has a partly filled d or f shell, its levels are less sure, since its starting structures and spins come from semilocal functionals, and a hybrid too can misplace such a shell.", "The search can miss holes that are trapped on separate anions, and the hybrid was given a further start for them only where its notes say so, on one choice of atoms. So a state with several holes may lie lower than any here, by some tenths of an eV or more, which would move or add levels on the valence band's side.", "A further hole began with its spin parallel to the others. "]}, "run_times": ["HSE06 single point, with a search for lower states, in our DFT code, 2 runs (48 atoms): 78 to 265 s each on 8 vCPUs (AMD EPYC).", "HSE06 relaxation, with a search for lower states, in our DFT code, 12 runs (48 atoms): 37 to 595 s each on 8 vCPUs (AMD EPYC, Intel Xeon).", "HSE06 band edges of the host in our DFT code, 2 runs (8 atoms): 6 to 11 s each on 16 vCPUs (AMD EPYC, Intel Xeon).", "HSE06 relaxation of the host's own cell in our DFT code (8 atoms): 13 s on 8 vCPUs (AMD EPYC).", "DD-RSH-CAM single point, with a search for lower states, in our DFT code, 2 runs (48 atoms): 105 to 909 s each on 8 vCPUs (AMD EPYC, Intel Xeon).", "DD-RSH-CAM relaxation, with a search for lower states, in our DFT code, 13 runs (48 atoms): 64 to 1,839 s each on 8 vCPUs (AMD EPYC, Intel Xeon).", "DD-RSH-CAM band edges of the host in our DFT code, 2 runs (8 atoms): 10 to 30 s each on 16 vCPUs (AMD EPYC, Intel Xeon).", "DD-RSH-CAM relaxation of the host's own cell in our DFT code (8 atoms): 17 s on 8 vCPUs (AMD EPYC).", "HSE06 single point of a reference in our DFT code, 2 runs (1 to 4 atoms): 12 to 24 s each on 8 vCPUs (AMD EPYC).", "r²SCAN single point, with a search for lower states, in our DFT code, 6 runs (48 atoms): 42 to 73 s each on 8 vCPUs (AMD EPYC, Intel Xeon).", "r²SCAN single point of a reference in our DFT code, 2 runs (1 to 4 atoms): 3 to 4 s each on 8 vCPUs (AMD EPYC).", "G₀W₀ of the host in our DFT code (8 atoms): 8 s on 16 vCPUs (AMD EPYC).", "G₀W₀ of a doped supercell in our DFT code (48 atoms): 39 s on 16 vCPUs (Intel Xeon)."]}